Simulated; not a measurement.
{"formula": "CsLiCaCl4", "space_group": "P2_1/m", "property": "relaxed structure and formation energy", "method": {"name": "r²SCAN+rVV10", "program": "dft"}, "notes": ["A learned potential took the relaxation's first steps, and DFT finished it. No distortion of lower symmetry was looked for, except any that an order of spins or orbitals brings, so the crystal may be unstable against one.", "The hull is built from a list of measured and predicted phases of these elements, in the same method. Most of those were relaxed by a learned potential and then loosely by DFT, which in a few left the potential's cell as it was.", "A label such as Cl1 counts that element's sites, in the structure's order.", "The formation energy is relative to bcc Cs, bcc Li, fcc Ca and Cl₂ molecules.", "Our list of phases has no other structure of this formula, so none was compared.", "The gap of a halide in r²SCAN+rVV10 is typically 25 to 35% too narrow, by our tests."], "values": {"formation_energy_eV_per_atom": -2.469, "energy_above_hull_meV_per_atom": 60, "cohesive_energy_eV_per_atom": 3.88, "band_gap_eV": 5.77, "gap_is_direct": true, "least_direct_gap_eV": 5.77, "density_g_per_cm3": 2.81, "volume_Å3_per_atom": 27.2, "magnetic_order": "none", "dimensions_of_bonding": 3, "is_polar": false, "nearest_neighbours_Å": {"Li–Cl": 2.25, "Ca–Cl": 2.69, "Cs–Cl": 3.25}, "neighbours": {"Cs": "9 Cl at 3.25 to 4.01 Å and 1 Li at 3.71 Å [2 more Cl at 4.58 Å]", "Li": "4 Cl (1 at 2.25, 1 at 2.27 and 2 at 2.31 Å) [LiCl₄ tetrahedron, angles 98 to 118°]", "Ca": "6 Cl at 2.69 to 2.84 Å [CaCl₆ trigonal prism]", "Cl1": "1 Li at 2.25 Å, 1 Ca at 2.69 Å and 1 Cs at 3.25 Å", "Cl2": "1 Li at 2.27 Å, 1 Ca at 2.84 Å and 4 Cs (1 at 3.50, 2 at 3.60 and 1 at 4.01 Å)", "Cl3": "1 Li at 2.31 Å, 2 Ca at 2.78 and 2.82 Å and 2 Cs at 3.56 and 3.82 Å"}, "shortest_distances_of_other_pairs_Å": {"Li–Ca": 3.39}, "lowest_mixture_of_other_formulas": [{"formula": "CsCaCl3", "space_group": "Pm-3m", "share_of_atoms": 0.714, "formation_energy_eV_per_atom": -2.691, "structure_is_from": "the Materials Project"}, {"formula": "LiCl", "space_group": "Fm-3m", "share_of_atoms": 0.286, "formation_energy_eV_per_atom": -2.126, "structure_is_from": "the Materials Project"}], "energy_above_that_mixture_meV_per_atom": 60}, "structure": {"cell": {"a": 6.427, "b": 6.855, "c": 9.127, "beta": 108.74}, "sites": [["Cs", "2e", 0.2003, 0.25, 0.4423], ["Li", "2e", 0.1105, 0.25, 0.8241], ["Ca", "2e", 0.6704, 0.25, 0.9522], ["Cl", "2e", 0.1118, 0.25, 0.0707], ["Cl", "2e", 0.7559, 0.25, 0.6661], ["Cl", "4f", 0.3329, -0.0049, 0.8001]], "relaxed_in": "r²SCAN+rVV10", "before_relaxation": {"source": "a calculated one from the Alexandria database", "space_group": "P2_1/m", "cell": {"a": 6.72, "b": 7.069, "c": 9.438, "beta": 110.84}, "sites": [["Cs", "2e", 0.2107, 0.25, 0.4417], ["Li", "2e", 0.1017, 0.25, 0.8326], ["Ca", "2e", 0.6643, 0.25, 0.9533], ["Cl", "2e", 0.0944, 0.25, 0.0728], ["Cl", "2e", 0.7443, 0.25, 0.6766], ["Cl", "4f", 0.3238, 0.0013, 0.8072]]}}, "notes_on_the_results": {"notes": ["Through its 4 Cl, Li shares edges with 2 Ca, and corners with 2 Ca. Through its 6 Cl, Ca shares edges with 2 Li and 2 Ca, and corners with 2 Li. That count leaves out Cs.", "No moments survive from a start with parallel spins.", "The band gap is direct, at Γ."], "on_the_method": {"known_error": "On compounds with a large volume per atom in our tests, it missed measured formation enthalpies by 0.06 eV per atom and volumes by 1.7% on average. Its competing phases and elements may have used any of our builds. Put on one zero, their energies agreed within 0.13 meV per atom in nine of ten, but about one magnetic run in fifty ended in another state."}}, "run_times": {"relaxation_and_ground_state": ["The learned potential PET-MAD, first guess at the structure, which DFT may not use (14 atoms): 16 s on 4 vCPUs (AMD EPYC).", "r²SCAN+rVV10 single point (14 atoms, 24 k-points, spin-polarised): 23 s on 4 vCPUs (Intel Xeon).", "r²SCAN+rVV10 single point (14 atoms, 96 k-points): 37 s on 16 vCPUs (Intel Xeon).", "r²SCAN+rVV10 relaxation (14 atoms, 24 k-points, 5 steps): 13 s on 16 vCPUs (Intel Xeon).", "r²SCAN+rVV10 single point with band energies, 2 runs (14 atoms, 24 k-points): 6 s (bands at 22 k-points) and 13 s (bands at 84 k-points) on 16 vCPUs (Intel Xeon).", "Together these used 21 vCPU-minutes."]}}